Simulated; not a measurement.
{"formula": "Y6C3Te2", "space_group": "C2/m", "property": "relaxed structure and formation energy", "method": {"name": "r²SCAN", "program": "dft", "known_error": "On alloys and other crystals with few anions or none in our tests, it missed measured formation enthalpies by 0.05 eV per atom and volumes by 1.5% on average. Its competing phases and elements may have used any of our builds. Put on one zero, their energies agreed within 0.13 meV per atom in nine of ten, but about one magnetic run in fifty ended in another state."}, "notes": ["A learned potential took the relaxation's first steps, and DFT finished it. No distortion of lower symmetry was looked for, except any that an order of spins or orbitals brings, so the crystal may be unstable against one.", "The values with spin–orbit coupling rest on a further run, with no atom moved and the spins started along c. All the others leave it out.", "The hull is built from a list of measured and predicted phases of these elements, in the same method. Most of those were relaxed by a learned potential and then loosely by DFT, which in a few left the potential's cell as it was.", "In our tests the cohesive energies of 22 transition metals missed by 0.4 eV per atom on average, and a compound carries its elements' errors in proportion.", "The states at the Fermi level are averaged over about 0.1 eV.", "A label such as Y1 counts that element's sites, in the structure's order.", "The formation energy is relative to hcp Y (ferromagnetic in r²SCAN, unlike the real metal; the moments lower that metal by about 40 meV per Y atom), graphite and trigonal Te.", "Our list of phases has no other structure of this formula, so none was compared.", "r²SCAN can give a metal moments that are too large, or that the real one lacks, and can choose the wrong order."], "values": {"formation_energy_eV_per_atom": -0.917, "energy_above_hull_meV_per_atom": 0, "cohesive_energy_eV_per_atom": 5.65, "band_gap_eV": 0.0, "states_at_fermi_level_per_eV_per_atom": 0.3, "unenhanced_sommerfeld_coefficient_mJ_per_K2_per_mol_of_atoms": 0.7, "density_g_per_cm3": 5.3, "volume_Å3_per_atom": 23.49, "magnetic_order": "ferromagnetic", "kind_of_order_is_decided_in_this_method": true, "net_moment_μB_per_formula_unit": 1.25, "formation_energy_with_spin_orbit_eV_per_atom": -0.915, "band_gap_with_spin_orbit_eV": 0.0, "states_at_fermi_level_with_spin_orbit_per_eV_per_atom": 0.3, "dimensions_of_bonding": 3, "is_polar": false, "nearest_neighbours_Å": {"Y–C": 2.49, "Y–Te": 3.11}, "neighbours": {"Y1": "3 C (1 at 2.51 and 2 at 2.55 Å), 2 Te at 3.11 Å and 3 Y (1 at 3.37 and 2 at 3.38 Å)", "Y2": "3 C (1 at 2.49 and 2 at 2.53 Å), 2 Te at 3.11 Å and 3 Y (1 at 3.38 and 2 at 3.39 Å)", "C1": "6 Y (2 at 2.51 and 4 at 2.53 Å)", "C2": "6 Y (2 at 2.49, 2 at 2.53 and 2 at 2.55 Å)", "Te": "6 Y at 3.11 Å"}, "lowest_mixture_of_other_formulas": [{"formula": "Y2CTe", "space_group": "P6_3/mmc", "share_of_atoms": 0.727, "formation_energy_eV_per_atom": -1.092, "structure_is_from": "OQMD"}, {"formula": "Y2C", "space_group": "R-3m", "share_of_atoms": 0.273, "formation_energy_eV_per_atom": -0.418, "structure_is_from": "the Materials Project"}], "energy_above_that_mixture_meV_per_atom": -9}, "structure": {"cell": {"a": 6.49, "b": 11.252, "c": 7.405, "beta": 107.13}, "sites": [["Y", "4i", 0.2708, 0, 0.8187], ["Y", "8j", 0.228, 0.1674, 0.1851], ["C", "2a", 0, 0, 0], ["C", "4g", 0, 0.3297, 0], ["Te", "4h", 0, 0.1658, 0.5]], "relaxed_in": "r²SCAN", "before_relaxation": {"source": "a calculated one from the Alexandria database", "space_group": "C2/m", "cell": {"a": 6.485, "b": 11.244, "c": 7.457, "beta": 107}, "sites": [["Y", "4i", 0.2699, 0, 0.82], ["Y", "8j", 0.2269, 0.1681, 0.1842], ["C", "2a", 0, 0, 0], ["C", "4g", 0, 0.3301, 0], ["Te", "4h", 0, 0.1656, 0.5]]}}, "notes_on_the_results": {"notes": ["Through its 3 C and 2 Te, each Y shares edges with 8 Y, and corners with 9 Y (Y–C/Te–Y 96 to 180°).", "The relaxed crystal is itself among the listed phases, one from Alexandria.", "Its electrons could fill whole bands, but these overlap the next by at least 0.97 eV."]}, "run_times": {"relaxation_and_ground_state": ["The learned potential PET-MAD, first guess at the structure, which DFT may not use (11 atoms): 15 s on 4 vCPUs (AMD EPYC).", "r²SCAN single point, 2 runs (11 atoms): 16 s (180 k-points, light settings) and 17 s (40 k-points, spin-polarised) on 4 vCPUs (AMD EPYC).", "r²SCAN single point, 10 runs: from 10 s (11 atoms, 180 k-points, spin-polarised, light settings) to 32 s (11 atoms, 384 k-points, spin-polarised) on 16 vCPUs (AMD EPYC), summing to 3.0 min.", "r²SCAN relaxation, 2 runs (11 atoms, 180 k-points, 5 steps): 21 s and 33 s (spin-polarised) on 16 vCPUs (AMD EPYC).", "r²SCAN single point with band energies (11 atoms, 384 k-points, bands at 227 k-points, spin-polarised): 60 s on 16 vCPUs (AMD EPYC).", "r²SCAN single point with density of states (11 atoms, 80 k-points, 640-point k-mesh for the density of states, spin-polarised): 22 s on 16 vCPUs (AMD EPYC).", "r²SCAN+SOC single point with density of states (11 atoms, 80 k-points, 640-point k-mesh for the density of states): 3.1 min on 16 vCPUs (AMD EPYC).", "Together these used 2.3 vCPU-hours."]}}